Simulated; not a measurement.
{"formula": "TaAl3", "space_group": "I4/mmm", "property": "surface energy and work function", "of": {"face": "(1 0 1)", "termination": "half a plane of Al, with Al at 0.87 Å and Ta at 1.75 Å beneath it as cut"}, "method": {"name": "r²SCAN on a slab", "program": "dft", "known_error": "In our r²SCAN tests, work functions were 0.2 eV too low on average and up to 0.7 (37 faces of 16 crystals), and five elements' mean surface energies within 21% of measurement; compounds' are untested."}, "notes": ["The surface stress is rough: in our test on one face of a metal, it went from 0.8 to 1.9 N/m with the mesh and the thickness.", "The cut leaves half of one plane on each side, and a face that ends in a whole plane can have very different values.", "The cut breaks 33.5 Al–Al (2.71 to 2.86 Å) and 22.4 Ta–Al (2.71 to 2.86 Å) bonds per nm², for the two new faces together.", "The slab is bare and stoichiometric. A learned potential (PET-OMat) chose its cut and starting positions, from which r²SCAN relaxed it. A reconstruction may have been missed, and no other thickness was tried.", "The values leave out spin–orbit coupling."], "values": {"surface_energy_J_per_m2": 2.04, "work_function_eV": 4.39, "tensile_surface_stress_averaged_over_directions_N_per_m": 2.0, "outer_atoms_move_out_from_slab_middle_A": {"Al": -0.13}}, "measured": ["Measured on TaAl3 (phase not stated): work function 3 eV (1500 K, approximate)."], "structure": {"cell": {"a": 3.836, "c": 8.504}, "sites": [["Ta", "2a", 0, 0, 0], ["Al", "2b", 0, 0, 0.5], ["Al", "4d", 0, 0.5, 0.25]], "relaxed_in": "r²SCAN", "starting_structure": "a measured one from the Crystallography Open Database", "slab": {"atoms": 32, "thickness_A": 14.0, "surface_cell": {"a": 5.04, "b": 7.41, "gamma": 106.7}}}, "ground_state": {"method": "r²SCAN", "program": "dft", "energy_above_hull_meV_per_atom": 0, "magnetic_order": "none"}, "notes_on_the_results": {"notes": ["Another cut of this face gives 2.3 J/m², as the mean of its two sides."]}, "run_times": {"this_property": ["The learned potential PET-OMat, screening and relaxations of candidate slabs, 3 runs (at most 112 atoms): from 23 s (1 face) to 84 s (13 faces) on 16 vCPUs, summing to 2.3 min.", "r²SCAN relaxation in a fixed cell, 4 runs (cell with vacuum, 4 steps): from 37 s (16 atoms, 100 k-points) to 1.7 min (32 atoms, 40 k-points) on 16 vCPUs, summing to 5.4 min.", "r²SCAN single point, 3 runs (cell with vacuum): from 23 s (28 atoms, 110 k-points) to 44 s (32 atoms, 88 k-points) on 16 vCPUs (AMD EPYC), summing to 91 s.", "r²SCAN single point, 5 runs: from 11 s (4 atoms, 4,275 k-points) to 62 s (8 atoms, 1,672 k-points) on 4 vCPUs, summing to 2.6 min.", "Together these used 2.6 vCPU-hours.", "These runs were for 4 cuts of its faces together."]}}